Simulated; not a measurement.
{"title": "Diffusion of In through RuTi, by Ru vacancies", "series": ["Guests in RuTi, on the Ru site", "In in intermetallic compounds, on a host atom's site"], "method": "Plane-wave PAW DFT in our DFT code, in a neutral periodic cell of the ideal crystal, of fixed size, at 0 K, with no zero-point energy or spin–orbit coupling. The learned potential PET-OMat-S 1.0 proposed starting structures, and gives none of the values. r²SCAN relaxed them with quicker settings: a 2×2×2 k-mesh, a smearing of 0.2 eV, coarser grids, larger cores for a host's late metals, and plane waves that fade out around 390 eV. r²SCAN's energies are single points at those structures, on a 5×5×5 mesh (interpolated from a coarser one) with that cutoff at 450 eV and a search for lower electronic and magnetic states, and are extrapolated from a smearing of 0.1 eV to none. PBEsol, RPBE and optB86b-vdW gave single points on the coarse mesh, with spin only where r²SCAN has moments and with those structures stretched to each one's own lattice, and take r²SCAN's correction for the mesh.", "search": "The potential found 12 forms and tried 72 paths between them. r²SCAN then made 13 relaxations, screened the saddles that could matter by single points, and made 4 climbing-image elastic bands, from bent starts. No saddle's vibrations were calculated. The search allows one vacancy, within 5.6 Å of the guest, and at most one host atom on a wrong site, so it leaves out clusters of vacancies. This is diffusion through the perfect lattice, while in a real film grain boundaries are often much faster.", "definitions": "The migration barrier is the highest saddle of the lowest path found on which the guest can travel without end, over the defect's lowest form. The pair has to travel as a whole, so the vacancy must also get round the guest, or leave it and come back. A binding energy is positive where the two attract. The activation energies are the highest saddle over the lone guest on its site, with and without the cost of making the vacancy, and hold at low temperature while few guests are paired. But where a vacancy costs less than the binding energy, most guests on these sites are paired in equilibrium, so the one with equilibrium vacancies counts from the pair, and equals the migration barrier. Clusters aren't allowed for. A guest that prefers another sort of site has to pay that difference too. A removed host atom goes to a reservoir at either of two limits. Each is where the host meets that pure element (hexagonal close-packed Ru; hexagonal close-packed Ti) or, if that comes first, where the other element's vacancies cost nothing. Each method has its own limits, which are named as in r²SCAN. These are outer bounds, which ignore antisites, the host's other compounds and any that the guest would form. A relaxation volume is by how much the defect would swell a free crystal, and directions are on the conventional cell's three axes.", "known_errors": "Against measurements, the main method's activation energies with equilibrium vacancies, taken at a pure element's chemical potential or midway between the two and not at these records' narrower limits, were 51% off on average (2.25 eV, and at worst 101% too high, for Mo in MoSi₂) for 10 cases in TiC, ZrC, NbC, NiAl, MoSi₂, TiSi₂, CoSi₂ and TiN, and 9 were too high. That misses our mark for the values. The other functionals erred alike. The cell's size and the search's limits explain a part. The rest, which wasn't tested, is probably that real samples are off stoichiometry, and diffuse by clusters of defects or along boundaries. So diffusion in a real film may be many decades faster. The barrier wasn't checked apart from the other terms. In tests, a final mesh 1.6 times as dense moved 9 barriers by 0.01 eV on average (0.4% of their size, and 0.03 eV at most), and 21 vacancies' formation energies by 0.03 eV on average (1.4% of their size, and 0.13 eV at most). Cells of twice the size moved 14 barriers by 0.09 eV on average (3.0% of their size, and 0.39 eV at most), and 12 vacancies' formation energies by 0.07 eV on average (2.3% of their size, and 0.29 eV at most). VASP in our DFT code's place moved 7 barriers by 0.01 eV on average (0.3% of their size, and 0.02 eV at most), and 4 vacancies' formation energies by 0.01 eV on average (0.3% of their size, and 0.02 eV at most). The search can miss a lower path or form. Of 53 routes that a test searched again, twice as hard and with other potentials, 4 ended with a saddle or a resting form over 0.1 eV lower, and 2 with one that much higher, by up to 23% of the barrier. Binding energies are less sure in proportion. The denser mesh moved 7 of them by 0.03 eV on average (9% of their size, and 0.06 eV at most), and the larger cells moved 10 by 0.04 eV (10%, and 0.14 eV at most).", "doubts": ["Some of these results are doubtful; see the notes after them."], "host": {"name": "RuTi", "structure": "CsCl type", "space_group": "Pm-3m (221)", "r²SCAN lattice constants, Å": [3.066, 3.066, 3.066], "r²SCAN bulk modulus, GPa": 229, "supercell": "108 sites, at least 13.01 Å from their images", "formation energy, eV per atom": {"r²SCAN": -0.85, "PBEsol": -0.75, "RPBE": -0.74, "optB86b-vdW": -0.76}, "r²SCAN mean Bader charges, e": {"Ru": -1.45, "Ti": 1.45}, "r²SCAN chemical potentials, in eV from the pure elements'": {"Ru-rich": {"Ru": 0.0, "Ti": -1.7}, "Ti-rich": {"Ru": -1.7, "Ti": 0.0}}}, "values": {"migration barrier, eV": {"r²SCAN": 4.26, "PBEsol": 4.07, "RPBE": 3.85, "optB86b-vdW": 3.95}, "vacancy's formation energy, eV": {"against pure Ru": {"r²SCAN": 2.89, "PBEsol": 2.72, "RPBE": 2.51, "optB86b-vdW": 2.67}, "Ru-rich": {"r²SCAN": 2.89, "PBEsol": 2.72, "RPBE": 2.51, "optB86b-vdW": 2.67}, "Ti-rich": {"r²SCAN": 1.19, "PBEsol": 1.21, "RPBE": 1.03, "optB86b-vdW": 1.14}}, "activation energy with equilibrium vacancies, eV": {"Ru-rich": {"r²SCAN": 7.01, "PBEsol": 6.72, "RPBE": 6.28, "optB86b-vdW": 6.55}, "Ti-rich": {"r²SCAN": 5.32, "PBEsol": 5.21, "RPBE": 4.79, "optB86b-vdW": 5.03}}, "binding energy of the lowest pair, eV": {"r²SCAN": 0.13, "PBEsol": 0.08, "RPBE": 0.08, "optB86b-vdW": 0.07}, "activation energy at a fixed concentration of vacancies, eV": {"r²SCAN": 4.12, "PBEsol": 4.0, "RPBE": 3.77, "optB86b-vdW": 3.89}, "r²SCAN binding energy of a pair 5.31 Å apart, eV": 0.13, "the path's highest hop that moves the guest": {"in which": "an atom of Ti moves 2.55 Å and the guest moves 2.44 Å", "its top over the lowest pair, eV": {"r²SCAN": 1.59, "PBEsol": 1.42, "RPBE": 1.33, "optB86b-vdW": 1.35}}, "directions": "That barrier is for travel in all three dimensions.", "agreement": "r²SCAN, PBEsol, RPBE and optB86b-vdW put the migration barrier from 3.85 to 4.26 eV, a spread of 10% of r²SCAN's value."}, "rates": {"about": "Each is log₁₀ of a rate in s⁻¹, as ν exp(−E/kT) with that functional's energy. ν is 4.6 THz, the frequency in a sine-shaped well of the limiting hop's r²SCAN height, length and mass. That leaves out the entropy and the number of equivalent hops, which can add two or more decades, and an error of 0.1 eV is 0.75 decades at 400 °C.", "one pair's passages over the highest saddle": {"100 °C": {"r²SCAN": -44.9, "PBEsol": -42.4, "RPBE": -39.3, "optB86b-vdW": -40.7}, "400 °C": {"r²SCAN": -19.2, "PBEsol": -17.8, "RPBE": -16.2, "optB86b-vdW": -16.9}, "800 °C": {"r²SCAN": -7.3, "PBEsol": -6.5, "RPBE": -5.4, "optB86b-vdW": -5.9}}}, "the lowest form, in r²SCAN": {"form": "The guest is on a site of Ru, 0.05 Å from its centre. Empty site: Ru (5.3 Å from the guest).", "guest's nearest atoms' distances, Å": {"Ti": [2.73, 2.73, 2.73, 2.76, 2.76, 2.76, 2.78, 2.79], "Ru": [3.03, 3.04, 3.04, 3.09, 3.09, 3.09]}, "guest's Bader charge, e": -0.53, "guest's Bader volume, Å³": 18.7, "guest's moment, μB": 0.0, "relaxation volume, Å³": 3.7, "atoms around the guest (x y z from it, Å)": "Ti -1.56 -1.62 1.56; Ti 1.62 1.56 1.56; Ti -1.56 1.56 -1.61; Ti 1.61 -1.61 1.55; Ti -1.55 -1.61 -1.61; Ti 1.61 1.55 -1.61; Ti 1.61 -1.60 -1.60; Ti -1.61 1.61 1.61; Ru 0.03 -0.03 3.03; Ru -3.04 -0.03 -0.03; Ru 0.03 3.04 -0.03; Ru 0.03 -0.03 -3.09; Ru 0.03 -3.09 -0.03; Ru 3.09 -0.03 -0.03"}, "the highest saddle, in r²SCAN": {"on a hop in which": "an atom of Ru moves 3.1 Å", "that atom's nearest atoms' distances, Å": {"Ti": [2.33, 2.33, 2.35, 2.35]}, "guest's nearest atoms' distances, Å": {"Ti": [2.74, 2.74, 2.76, 2.76, 2.76, 2.76, 2.78, 2.78], "Ru": [3.0, 3.05, 3.09, 3.1, 3.1, 3.34]}, "guest's Bader charge, e": -0.65, "guest's Bader volume, Å³": 19.8, "guest's moment, μB": 0.0, "relaxation volume, Å³": 9.1, "atoms around the guest (x y z from it, Å)": "Ti 1.60 -1.54 -1.61; Ti -1.60 -1.54 -1.61; Ti -1.56 1.57 1.65; Ti 1.56 1.57 1.65; Ti 1.58 1.63 -1.57; Ti -1.58 1.63 -1.57; Ti -1.77 -1.55 1.47; Ti 1.77 -1.55 1.48; Ru 0.00 -3.00 0.00; Ru 0.00 0.05 -3.05; Ru 0.00 3.09 0.02; Ru -3.10 0.05 -0.01; Ru 3.10 0.05 -0.01; Ru 0.00 -1.50 2.99"}, "path": {"about": "Energies here are r²SCAN's with the quicker settings, over form A, which is the lowest with the final ones. These hops can be repeated without end, and each round advances the guest by 3.07 Å along [0 0 1] on average.", "forms": {"A": {"energy, eV": 0.0, "form": "The guest is on a site of Ru, 0.05 Å from its centre. Empty site: Ru (5.3 Å from the guest)."}, "B": {"energy, eV": 0.05, "form": "The guest is on a site of Ru, 0.03 Å from its centre. Empty site: Ru (4.3 Å from the guest)."}, "C": {"energy, eV": 0.13, "form": "The guest is on a site of Ru, 0.0 Å from its centre. Empty site: Ru (3.1 Å from the guest)."}, "D": {"energy, eV": 0.86, "form": "The guest is on a site of Ti, 0.19 Å from its centre. Empty or shared site: Ru (2.5 Å from the guest). An atom of Ti (2.8 Å from the guest) stands on a site of Ru."}}, "hops": [{"from": "B", "to": "C", "in which": "an atom of Ru moves 3.1 Å", "top, eV": 4.26}, {"from": "C", "to": "B", "in which": "an atom of Ru moves 3.1 Å", "top, eV": 4.26}, {"from": "B", "to": "D", "in which": "an atom of Ti moves 2.55 Å and the guest moves 2.44 Å", "top, eV": 1.62}, {"from": "D", "to": "D", "in which": "an atom of Ti moves 2.54 Å and an atom of Ti moves 2.54 Å", "top, eV": 2.71}, {"from": "D", "to": "B", "in which": "an atom of Ti moves 2.55 Å and the guest moves 2.44 Å", "top, eV": 1.62}]}, "notes_on_the_results": {"doubts": ["The final run for another saddle fell 0.02 eV into another electronic or magnetic state, and the atoms weren't relaxed again.", "A host atom's hop limits the path, and atoms can take wrong sites well under its top. Cycles with two host atoms on wrong sites weren't tried, so the barrier is an upper bound."]}, "run_times": ["r²SCAN relaxation of the perfect supercell, in our DFT code (108 atoms): 68 s on 16 vCPUs (AMD EPYC).", "r²SCAN single points at the full cutoff, on the fine mesh with a search for lower electronic states, and on the coarse mesh, in our DFT code, 2 runs (107 to 108 atoms): 961 to 1,206 s each on 16 vCPUs (AMD EPYC).", "single points in PBEsol, RPBE, optB86b-vdW, in our DFT code, 2 runs (107 to 108 atoms): 183 to 217 s each on 8 vCPUs (AMD EPYC).", "relaxations of a reference crystal or molecule in each functional, in our DFT code, 8 runs (2 atoms): 6 to 18 s each on 8 vCPUs (AMD EPYC).", "a search for forms and paths with the learned potential PET-OMat-S 1.0, which only proposes structures (107 atoms): 658 s on 8 vCPUs (Intel Xeon).", "a stretch of the search for the lowest path, which is many r²SCAN relaxations and elastic bands, in our DFT code (107 atoms): 142 s on one H100.", "r²SCAN single points at the full cutoff, on the fine mesh with a search for lower electronic states, and on the coarse mesh, in our DFT code, 5 runs (107 to 108 atoms): 39 to 54 s each on one H100.", "single points in PBEsol, RPBE, optB86b-vdW, in our DFT code, 2 runs (107 to 108 atoms): 12 to 51 s each on one H100.", "a search for single sites' forms with the learned potential PET-OMat-S 1.0, which only proposes structures, 2 runs (107 to 108 atoms): 37 to 382 s each on 4 vCPUs (AMD EPYC).", "r²SCAN relaxations of one site, in our DFT code, 2 runs (107 to 108 atoms): 60 to 130 s each on 8 vCPUs (AMD EPYC, AMD EPYC 9755)."]}